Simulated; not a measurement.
{"formula": "RbPdF5", "space_group": "Imma", "property": "effective masses", "method": {"name": "r²SCAN without spin–orbit coupling or phonons, as the bare bands' conductivity masses, averaged over each edge's carriers at 300 K", "program": "The DFT code and BoltzTraP2 26.3.1"}, "notes": ["A carrier's mass is the harmonic mean over directions.", "The distance to the next band is the least at one k-point, among the states within 0.1 eV of the edge.", "Values are capped at 50 mₑ. A heavier mass is only rough, and the interpolation's noise can make it far too light."], "caution": "Some of these results are doubtful; see the notes after them.", "structure": {"cell": {"a": 7.429, "b": 8.129, "c": 8.008}, "sites": [["Rb", "4e", 0, 0.25, 0.7216], ["Pd", "4c", 0.25, 0.25, 0.25], ["F", "4e", 0, 0.25, 0.3287], ["F", "8g", 0.25, 0.0158, 0.25], ["F", "8i", 0.1979, 0.25, 0.0174]], "relaxed_in": "r²SCAN", "starting_structure": "a calculated one from the Alexandria database"}, "values": {"electron_mass_mₑ": 1.6, "electron_masses_by_direction_mₑ": {"along a": 0.58, "along b": 15, "along c": 25}, "electron_density_of_states_mass_mₑ": 5.1, "effective_density_of_conduction_states_at_300_K_per_cm3": 2.9e+20, "conduction_bottom_at": "Γ", "distance_to_the_next_conduction_band_eV": 1.9, "hole_mass_mₑ": 4.8, "hole_masses_by_direction_mₑ": {"along b": 3.2, "along c": 3.2, "along a": "over 50"}, "hole_density_of_states_mass_mₑ": 7.6, "effective_density_of_valence_states_at_300_K_per_cm3": 5.3e+20, "valence_top_at": "Γ", "distance_to_the_next_valence_band_eV": 0.19}, "ground_state": {"method": "r²SCAN", "program": "dft", "energy_above_hull_meV_per_atom": 68, "magnetic_order": "none"}, "notes_on_the_results": {"notes": ["Holes, whose edge lies at Γ: 3.18 mₑ along b, 3.25 along c and 110 along a, with a harmonic mean of 4.75. Their density-of-states mass, with all bands and valleys, is 7.63 mₑ. At the edge's own wavevector, the next band lies 0.46 eV lower. Among the states within 0.1 eV of the edge, that vertical distance falls to about 0.19 eV.", "The gap of these bands, 0.46 eV, is well under HSE06's with spin–orbit coupling, 2.09, so their edges may be other states than the real ones, or have other shapes.", "The remaining notes are on the crystal's structure and ground state.", "The crystal lies 68 meV per atom above another structure of this formula, one built by analogy in space group P2_12_12_1.", "In r²SCAN, a gap as narrow as this crystal's is often half the real one, or less."], "on_the_method": {"known_error": "We have no test on bands as narrow as its holes', whose masses depend strongly on the functional, and whose real carriers often hop as small polarons."}}, "run_times": {"this_property": ["r²SCAN single point with band energies, 5 runs (14 atoms, 108 k-points): from 13 s (bands at 254 k-points) to 55 s (bands at 270 k-points) on 16 vCPUs, summing to 2.5 min.", "r²SCAN single point with band energies (14 atoms, 108 k-points, bands at 1 k-point): 19 s on 4 vCPUs (Intel Xeon).", "BoltzTraP2, band interpolation and Boltzmann transport (14 atoms, 3 bands, 534 irreducible k-points): 4 s on 4 vCPUs (Intel Xeon).", "Together these used 42 vCPU-minutes."]}}